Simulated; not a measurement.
{"formula": "UTeSe", "space_group": "Pnma", "property": "Bader charges", "method": {"name": "r²SCAN+rVV10, with Bader's analysis of the density", "program": "our DFT code", "known_error": "In our tests on over 100 crystals, our DFT code's and VASP's mean charges of an element differed by 0.01 e in the median, and by about 0.3 e at most, in perchlorates, where our DFT code's match a calculation with all the electrons."}, "notes": ["A Bader charge is not an oxidation state: in a salt it's usually smaller, and in an alloy it also counts how the atoms share the space.", "Our own script averages the atoms' charges, and gives any maximum of the density on a bond between two like atoms of a non-metal or metalloid to those atoms.", "Electrons between the atoms, as in an electride, count as an atom's unless the density has a maximum there.", "The values leave out spin–orbit coupling.", "The remaining notes are on the crystal's structure and ground state.", "A partly filled 5f shell has several states in r²SCAN, and a calculation can end in one that is up to 0.1 eV per atom above the lowest, with another gap and another ranking of the magnetic orders. In our tests, r²SCAN's volumes for metals with moments on uranium ran from 4% too small to 7% too large.", "DFT can miss strong correlation in the 5f bands of uranium, so the real states at the Fermi level may be quite different.", "r²SCAN+rVV10 can give a metal moments that are too large, or that the real one lacks, and can choose the wrong order."], "caution": "The crystal's structure or ground state is in some doubt; see the notes after the results.", "values": {"mean_charges_e": {"U": 1.84, "Te": -0.85, "Se": -0.99}, "mean_basin_volumes_Å3": {"U": 20.8, "Te": 32.9, "Se": 25.1}}, "structure": {"cell": {"a": 7.878, "b": 4.335, "c": 9.234}, "sites": [["U", "4c", 0.2222, 0.25, 0.129], ["Te", "4c", 0.4684, 0.25, 0.8399], ["Se", "4c", 0.3562, 0.25, 0.4307]], "relaxed_in": "r²SCAN+rVV10", "starting_structure": "a calculated one from the Materials Project"}, "ground_state": {"method": "r²SCAN+rVV10", "program": "our DFT code", "energy_above_hull_meV_per_atom": 0, "magnetic_order": "antiferromagnetic", "kind_of_order_is_decided_in_this_method": false}, "notes_on_the_results": {"notes": ["The remaining notes are on the crystal's structure and ground state.", "Learned potentials relaxed some other structures of this formula and put them higher, and DFT didn't calculate them, so one may still be lower.", "The ground state's moments on uranium are the spins alone, without the orbital moments that spin–orbit coupling brings. The real moments on uranium, and their order, may be quite different, and in many such metals they vanish.", "The magnetic order is undecided, since the lowest states are too close to rank with confidence.", "In its magnetic order, a distortion strains the crystal by up to 0.3% and shifts atoms by up to 0.02 Å, which is averaged out in the structure that is given."]}, "run_times": {"this_property": ["Our DFT code, r²SCAN+rVV10 single point with Bader charges (24 atoms, 144 k-points, spin-polarised): 7.1 min on 16 vCPUs (AMD EPYC)."]}}